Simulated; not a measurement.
{"formula": "Cu2HgSiTe3S", "space_group": "Cm", "property": "Seebeck coefficient against doping and temperature", "of": {"carriers": "holes"}, "method": {"name": "Boltzmann equation at a constant relaxation time, on r²SCAN's bands with spin–orbit coupling and without rVV10", "program": "The DFT code and BoltzTraP2 26.3.1", "known_error": "In our tests on 18 doped crystals with gaps under 1 eV in r²SCAN, it missed 76 measured coefficients by 24 μV/K in the median, and nine in ten by under 100."}, "notes": ["BoltzTraP2 interpolated the bands from 448 k-points that symmetry leaves distinct, and misses further points near the edges by about 2 meV.", "The undoped values hang on the gap, and the coefficient above all on the assumption that electrons and holes have the same relaxation time.", "Each mass is that of one parabolic band with as many holes and the same conductivity or Seebeck coefficient. Those are of the holes alone, and count the undoped crystal's own among them.", "The values without an axis are for grains of all orientations side by side. In so low a symmetry the axes are the conductivity's principal ones, which are found anew at each doping and temperature.", "While one sign of carrier conducts, the coefficient depends on how the relaxation time changes with energy, and not on its length. The second set of values has scattering in proportion to the density of states, which in doped crystals missed measurements by more, nearly always falling short, and sometimes had the wrong sign.", "Doping only moves the Fermi level in the static crystal's bands, which is crude at 10²¹ per cm³. Phonon drag and polarons are left out, and whether the crystal can be so doped or so heated isn't calculated.", "The remaining notes are on the crystal's structure and ground state.", "r²SCAN+rVV10 puts Cu's and Ag's filled d levels too high, so such a compound's gap is typically 0.6 to 1.1 eV too narrow, and can close."], "caution": "Some of these results are doubtful; see the notes after them.", "structure": {"cell": {"a": 8.411, "b": 8.466, "c": 7.002, "beta": 125.91}, "sites": [["Cu", "4b", 0, 0.2233, 0], ["Hg", "2a", 0.5018, 0, 0.4775], ["Si", "2a", 0.0093, 0, 0.455], ["Te", "2a", 0.6353, 0, 0.1895], ["Te", "4b", 0.1296, 0.2261, 0.7465], ["S", "2a", 0.0992, 0, 0.2227]], "relaxed_in": "r²SCAN+rVV10", "starting_structure": "a calculated one from the Open Quantum Materials Database"}, "values": {"net_doping_per_cm3": [1e+18, 1e+19, 1e+20, 1e+21], "seebeck_coefficient_microvolt_per_K": {"300 K": [345, 196, 86, 46], "600 K": [-20, 243, 172, 89], "900 K": [-63, 44, 229, 125]}, "seebeck_coefficient_with_scattering_by_density_of_states_microvolt_per_K": {"300 K": [221, 109, 22, -4], "600 K": [-165, 23, 60, 2], "900 K": [-141, -130, 44, 14]}, "seebeck_coefficient_by_axis_microvolt_per_K": {"best conducting": {"300 K": [361, 193, 77, 36], "600 K": [83, 268, 152, 73], "900 K": [-22, 108, 210, 105]}, "second": {"300 K": [308, 194, 103, 55], "600 K": [-121, 202, 203, 100], "900 K": [-116, -21, 252, 137]}, "third": {"300 K": [316, 223, 109, 56], "600 K": [-93, 196, 209, 111], "900 K": [-59, 0, 261, 151]}}, "conductivity_over_relaxation_time_1e18_per_ohm_m_s": {"300 K": [0.09, 0.79, 5.5, 37], "600 K": [0.44, 0.7, 5.0, 35], "900 K": [1.5, 1.5, 4.4, 32]}, "conductivity_over_relaxation_time_by_axis_1e18_per_ohm_m_s": {"best conducting": {"300 K": [0.19, 1.7, 11, 53], "600 K": [0.61, 1.3, 9.4, 49], "900 K": [2.0, 2.1, 7.6, 44]}, "second": {"300 K": [0.057, 0.47, 3.5, 37], "600 K": [0.44, 0.5, 3.6, 34], "900 K": [1.7, 1.4, 3.6, 31]}, "third": {"300 K": [0.025, 0.22, 2.0, 21], "600 K": [0.26, 0.28, 2.1, 20], "900 K": [0.95, 0.87, 2.2, 19]}}, "undoped_seebeck_coefficient_microvolt_per_K": {"300 K": -85, "600 K": -75, "900 K": -74}, "undoped_seebeck_coefficient_with_scattering_by_density_of_states_microvolt_per_K": {"300 K": -248, "600 K": -174, "900 K": -141}, "undoped_seebeck_coefficient_by_axis_microvolt_per_K": {"best conducting": {"300 K": 96, "600 K": 9, "900 K": -37}, "second": {"300 K": -243, "600 K": -159, "900 K": -125}, "third": {"300 K": -212, "600 K": -108, "900 K": -64}}, "undoped_conductivity_over_relaxation_time_1e18_per_ohm_m_s": {"300 K": 0.03, "600 K": 0.46, "900 K": 1.6}, "undoped_conductivity_over_relaxation_time_by_axis_1e18_per_ohm_m_s": {"best conducting": {"300 K": 0.041, "600 K": 0.61, "900 K": 2.1}, "second": {"300 K": 0.033, "600 K": 0.49, "900 K": 1.7}, "third": {"300 K": 0.017, "600 K": 0.28, "900 K": 0.97}}, "undoped_carriers_of_each_sign_per_cm3": {"300 K": 1.3e+17, "600 K": 2.4e+18, "900 K": 9.7e+18}, "fermi_level_below_the_valence_band_top_eV": {"300 K": [-0.05, 0.02, 0.14, 0.36], "600 K": [-0.11, -0.04, 0.1, 0.34], "900 K": [-0.15, -0.11, 0.05, 0.3]}, "conductivity_mass_in_electron_masses": {"300 K": [0.33, 0.36, 0.51, 0.76], "600 K": [0.46, 0.47, 0.56, 0.82], "900 K": [0.6, 0.6, 0.66, 0.89]}, "seebeck_mass_in_electron_masses": {"300 K": [0.4, 0.43, 0.65, 1.5], "600 K": [0.61, 0.63, 0.81, 1.6], "900 K": [0.89, 0.9, 1.0, 1.6]}, "highest_power_factor_over_relaxation_time_1e10_W_per_m_K2_s": {"300 K": 7.8, "600 K": 28, "900 K": 49}, "doping_at_that_power_factor_per_cm3": {"300 K": 1e+21, "600 K": 1e+21, "900 K": 1e+21}, "seebeck_coefficient_at_that_power_factor_microvolt_per_K": {"300 K": 46, "600 K": 89, "900 K": 125}, "with_a_coefficient_of_at_least_100_microvolt_per_K": {"highest_power_factor_over_relaxation_time_1e10_W_per_m_K2_s": {"300 K": 3.9, "600 K": 26}, "doping_at_that_power_factor_per_cm3": {"300 K": 6e+19, "600 K": 7e+20}, "seebeck_coefficient_at_that_power_factor_microvolt_per_K": {"300 K": 101, "600 K": 101}}, "gap_of_these_bands_eV": 0.17}, "ground_state": {"method": "r²SCAN+rVV10", "program": "dft", "energy_above_hull_meV_per_atom": 45, "magnetic_order": "none"}, "notes_on_the_results": {"notes": ["The undoped crystal's own electrons and holes change the coefficient by 10 μV/K or more up to 10¹⁸ per cm³ at 300 K, up to 10¹⁹ at 600 K and up to 10²⁰ at 900 K, and the second set's often at heavier doping and lower temperature too. Those values, of which some even have their sign reversed, hang on the gap, and on giving electrons and holes the same relaxation time. r²SCAN usually makes a gap too narrow. HSE06 gives these bands a gap of 0.70 eV.", "The bands have a gap of 0.17 eV, against a gap of 0.24 eV without spin–orbit coupling.", "Within 0.3 eV of their top, the valence bands have maxima at Γ (one valley), at a point near k = (0.03, 0.03, 0) (one valley, in one spin–orbit branch, 0.18 eV lower) and at a point near k = (0.94, 0, −0.44) (2 valleys, in one spin–orbit branch, 0.23 eV lower). Here k is in the reciprocal axes of the conventional cell. Valleys with a barrier of under 15 meV between them count as one. Where the coupling parts the spins, a valley that is named for a point may lie beside it.", "The highest power factor is sought among the dopings of 10¹⁷ to 10²¹ per cm³ that give the coefficient the carriers' own sign, and leave the Fermi level within 0.5 eV of the gap. At 300, 600 and 900 K it is still rising at one of those limits. At 300 and 600 K its coefficient is under 100 μV/K in size, so the carriers' own conduction of heat would leave a poor thermoelectric."]}, "run_times": {"this_property": ["r²SCAN single point, 2 runs (8 atoms): 10 s (48 k-points) and 29 s (200 k-points) on 4 vCPUs (AMD EPYC).", "r²SCAN single point with band energies (8 atoms, 120 k-points, bands at 172 k-points): 16 s on 16 vCPUs (AMD EPYC).", "r²SCAN single point with band energies (8 atoms, 120 k-points, bands at 10 k-points): 18 s on 4 vCPUs (AMD EPYC).", "r²SCAN+SOC single point with band energies, 4 runs (8 atoms, 100 k-points): from 49 s (bands at 63 k-points) to 99 s (bands at 176 k-points) on 16 vCPUs (Intel Xeon), summing to 5.1 min.", "BoltzTraP2, band interpolation and Boltzmann transport (8 atoms, 10 bands, 448 irreducible k-points): 21 s on 4 vCPUs (AMD EPYC).", "BoltzTraP2, band interpolation and search for valleys (8 atoms, 10 bands, 448 irreducible k-points): 18 s on 4 vCPUs (AMD EPYC).", "Together these used 93 vCPU-minutes."]}}